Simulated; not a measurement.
{"formula": "ThTcCl", "space_group": "R-3m", "property": "relaxed structure and formation energy", "method": {"name": "r²SCAN+rVV10", "program": "our DFT code", "known_error": "On layered crystals in our tests, it missed measured formation enthalpies by 0.08 eV per atom and volumes by 1.9% on average. Its competing phases and elements may have used any of our builds. Put on one zero, their energies agreed within 0.13 meV per atom in nine of ten, but about one magnetic run in fifty ended in another state."}, "notes": ["A learned potential took the relaxation's first steps, and DFT finished it. No distortion of lower symmetry was looked for, except any that an order of spins or orbitals brings, so the crystal may be unstable against one.", "The values with spin–orbit coupling rest on a further run, with no atom moved. All the others leave it out. In our tests on ThN and ThTe, the coupling raised the formation energy by 0.01 eV per atom in our DFT code, but by 0.06 and 0.03 in VASP.", "The hull is built from a list of measured and predicted phases of these elements, in the same method. Most of those were relaxed by a learned potential and then loosely by DFT, which in a few left the potential's cell as it was.", "In our tests the cohesive energies of 22 transition metals missed by 0.4 eV per atom on average, and a compound carries its elements' errors in proportion.", "In our tests the cohesive energies of Th to Cm missed by up to 1 eV per atom.", "The density takes Tc's mass number as 98.", "The states at the Fermi level are averaged over about 0.1 eV.", "The formation energy is relative to fcc Th, hcp Tc and Cl₂ molecules.", "Our list of phases has no other structure of this formula, so none was compared."], "structure": {"cell": {"a": 4.123, "c": 31.504}, "sites": [["Th", "6c", 0, 0, 0.0657], ["Tc", "6c", 0, 0, 0.3435], ["Cl", "6c", 0, 0, 0.2102]], "relaxed_in": "r²SCAN+rVV10", "before_relaxation": {"source": "a calculated one from the Alexandria database", "space_group": "R-3m", "cell": {"a": 4.161, "c": 33.75}, "sites": [["Th", "6c", 0, 0, 0.0612], ["Tc", "6c", 0, 0, 0.3429], ["Cl", "6c", 0, 0, 0.2183]]}}, "values": {"formation_energy_eV_per_atom": -1.165, "energy_above_hull_meV_per_atom": 0, "cohesive_energy_eV_per_atom": 5.94, "band_gap_eV": 0.0, "states_at_fermi_level_per_eV_per_atom": 0.64, "unenhanced_sommerfeld_coefficient_mJ_per_K2_per_mol_of_atoms": 1.52, "density_g_per_cm3": 7.85, "volume_Å3_per_atom": 25.77, "magnetic_order": "none", "formation_energy_with_spin_orbit_eV_per_atom": -1.163, "band_gap_with_spin_orbit_eV": 0.0, "states_at_fermi_level_with_spin_orbit_per_eV_per_atom": 0.64, "dimensions_of_bonding": 2, "is_polar": false, "nearest_neighbours_Å": {"Tc–Tc": 2.47, "Th–Tc": 2.95, "Th–Cl": 2.99}, "neighbours": {"Th": "6 Tc (3 at 2.95 and 3 at 3.37 Å) and 3 Cl at 2.99 Å", "Tc": "3 Tc at 2.47 Å and 6 Th (3 at 2.95 and 3 at 3.37 Å)", "Cl": "3 Th at 2.99 Å"}, "lowest_mixture_of_other_formulas": [{"formula": "ThTc2", "space_group": "P6_3/mmc", "share_of_atoms": 0.432, "formation_energy_eV_per_atom": -0.126, "structure_is_from": "the Materials Project"}, {"formula": "ThCl4", "space_group": "I4_1/a", "share_of_atoms": 0.417, "formation_energy_eV_per_atom": -2.589, "structure_is_from": "the Materials Project"}, {"formula": "Th7Tc3", "space_group": "P6_3mc", "share_of_atoms": 0.151, "formation_energy_eV_per_atom": -0.173, "structure_is_by_analogy": true}], "energy_above_that_mixture_meV_per_atom": -6}, "notes_on_the_results": {"notes": ["Through its 3 Cl, Th shares corners with 6 Th (Th–Cl–Th 87°). That count leaves out Tc.", "The strongest bonds, judged by their lengths, form layers, and the shortest contact between those is Cl–Cl at 3.63 Å.", "Technetium and thorium have no stable isotopes, so this crystal is radioactive.", "No lower state came from starting with parallel or opposed spins."]}, "run_times": {"relaxation_and_ground_state": ["The learned potential PET-MAD, first guess at the structure, which DFT may not use (6 atoms): 19 s on 4 vCPUs (Intel Xeon).", "Our DFT code, r²SCAN+rVV10 single point, 7 runs (6 atoms): from 10 s (338 k-points, light settings) to 36 s (338 k-points, spin-polarised, light settings) on 4 vCPUs (Intel Xeon), summing to 2.2 min.", "Our DFT code, r²SCAN+rVV10 single point, 3 runs (12 atoms, spin-polarised, light settings): from 7 s (169 k-points) to 38 s (196 k-points) on 16 vCPUs, summing to 55 s.", "Our DFT code, r²SCAN+rVV10 relaxation, 3 runs (6 atoms): from 6 s (338 k-points, 8 steps) to 16 s (722 k-points, 5 steps) on 16 vCPUs, summing to 29 s.", "Our DFT code, r²SCAN+rVV10 single point with band energies (6 atoms, 392 k-points, bands at 180 k-points): 5 s on 16 vCPUs (AMD EPYC).", "Our DFT code, r²SCAN+rVV10 single point with density of states (6 atoms, 121 k-points, 968-point k-mesh for the density of states): 18 s on 4 vCPUs (Intel Xeon).", "Our DFT code, r²SCAN+rVV10+SOC single point with density of states (6 atoms, 121 k-points, 968-point k-mesh for the density of states): 38 s on 16 vCPUs (Intel Xeon).", "Together these used 45 vCPU-minutes."]}}